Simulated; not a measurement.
{"property": "migration barrier of a dopant or an impurity", "host": "InGaAs2", "host_structure": "ordered zinc-blende", "guest": "Mo", "defect": "interstitial Mo", "charge": 2, "unpaired_electrons": 2, "choice_of_charge": "A rough first look in r²SCAN tried the charges +2, +1 and 0. This one was taken as the lowest of those over part of the gap. It needn't be the stable one at a given Fermi level.", "definition": "The highest point of the lowest path that was found on which the guest can travel without end in at least one direction, counted from the defect's lowest form (a form is a relaxed local minimum), at a fixed charge and spin. As for diffusion in equilibrium, the path needn't pass through that form, though a guest that starts there has to get out of it first. The guest may take a host atom's site while that atom stays beside it (within 3.3 Å for the lowest form, unless the path has a lower one, and about 4.7 Å on the way, or 0.3 Å more in the larger cell). It leaves out the energy to form the defect, and any trapping at others.", "method": "Plane-wave PAW DFT in our DFT code, on the host's r²SCAN lattice, with the supercell fixed and all atoms free. Forms were relaxed from many starts and joined by climbing-image elastic bands, in r²SCAN at 420 eV, in 64 sites with 2×2×2 k-points. The search then went on from its low forms and hops in 144 sites with one mean-value k-point. In all it took 281 relaxations and 149 bands in r²SCAN. r²SCAN's barrier is from single points on the deciding structures, at 520 eV with 2×2×2 k-points. HSE06's adds to each of those the change from r²SCAN to HSE06 in the 64-site cell, where both relaxed the forms and the bands. HSE06 had no search of its own. The number of unpaired electrons was held, and a path on which it changes could be lower. A charged cell has a uniform background, and no correction, which would nearly cancel in a barrier. There is no zero-point, thermal, spin–orbit or added dispersion term.", "known_errors": "Against measured barriers of interstitials, r²SCAN missed 13 in covalent semiconductors, mostly silicon, by 0.11 eV on average (at worst 0.75 too low); 5 of H, Li and He in TiO₂, SnO₂ and In₂O₃ by 0.42 eV on average (at worst 1.15 too low); and 10 loosely measured ones, most in nitrides, by 0.43 eV on average (at worst 1.15 too low). HSE06 did about as well. None was of a halogen or in HfO₂, ZrO₂ or Al₂O₃, and a measured barrier can include trapping or be along a harder direction. The search can miss a lower form or path. A second one, with other random starts and twice the effort, moved 3 of 97 barriers by over 0.1 eV. VASP, on the same structures, came within 0.02 eV of 18 r²SCAN barriers of closed-shell defects in hosts with a gap, on average, and 0.11 at worst.", "doubts": ["Some of these results are doubtful; see the notes after them."], "migration_barrier_eV": {"r2SCAN": 0.85, "HSE06": 0.91}, "r2SCAN_barrier_is_for_travel": "within the (0 0 1) plane", "directions": {"about": "These are r²SCAN's as relaxed, and those by extent count from form A. Directions and planes are in the conventional cell, and stand for their equivalents, which together may span more dimensions than one path does. All but the lowest had a lighter search, and so are upper bounds.", "r2SCAN_barriers_by_extent_of_travel_eV": {"within the (0 0 1) plane": 0.85, "in all three dimensions": 1.15}}, "path": {"about": "Structures and energies here are r²SCAN's as relaxed, before the final single points, and energies count from form A. A letter stands for all of a form's copies by symmetry, and a hop may be taken either way. Up to five of the lowest forms are listed, with those on the path. Other atoms than those named may lie well off their sites.", "forms": {"A": {"r2SCAN_energy_eV": 0.0, "is": "Mo between the sites. Nearest to the guest are 1 Ga at 2.47 Å, 1 As at 2.59 Å, 4 As at 2.80 to 2.96 Å, 1 Ga at 2.85 Å and 2 In at 3.01 Å."}, "B": {"r2SCAN_energy_eV": 0.17, "is": "Mo on a site of Ga, with a displaced Ga atom 2.6 Å from it. Nearest to the guest are 4 As at 2.51 to 2.55 Å and 1 Ga at 2.59 Å."}, "C": {"r2SCAN_energy_eV": 0.37, "is": "Mo between the sites. Nearest to the guest are 3 As at 2.47 to 2.58 Å, 1 Ga at 2.55 Å, 1 As at 2.84 Å, 1 In at 3.05 Å and 1 Ga at 3.05 Å."}, "D": {"r2SCAN_energy_eV": 0.48, "is": "Mo on a site of Ga, with a displaced Ga atom 2.6 Å from it. Nearest to the guest are 4 As at 2.50 to 2.57 Å and 1 Ga at 2.62 Å."}, "E": {"r2SCAN_energy_eV": 0.55, "is": "Mo on a site of In, with a displaced In atom 2.7 Å from it. Nearest to the guest are 4 As at 2.53 to 2.57 Å and 1 In at 2.71 Å."}}, "hops": [{"hop": 1, "between": ["C", "A"], "largest_moves": "Mo by 2.0 Å", "r2SCAN_energies_along_it_eV": [0.37, 0.59, 0.85, 0.2, 0.0, 0.0], "is_the_highest": true, "its_moments_or_occupations_change_on_the_way": true}, {"hop": 2, "between": ["C", "C"], "largest_moves": "Mo by 0.8 Å and As by 0.7 Å", "r2SCAN_energies_along_it_eV": [0.37, 0.53, 0.37, 0.39, 0.37]}], "a_sequence_of_hops_that_repeats": [1, 2, 1], "at_the_highest_saddle": "Nearest to the guest are 3 As at 2.47 to 2.63 Å, 1 Ga at 2.55 Å, 1 Ga at 2.81 Å and 1 In at 2.93 Å."}, "other_spins_with_energies_over_this_lowest_form": [{"unpaired_electrons": 4, "lowest_form_eV": {"r2SCAN": 0.2, "HSE06": 0.16}, "top_of_its_path_eV": {"r2SCAN": 0.62, "HSE06": 0.62}}, {"unpaired_electrons": 0, "is_a_closed_shell": true, "lowest_form_eV": {"r2SCAN_in_the_smaller_cell": 0.53}, "top_of_its_path_eV": {"r2SCAN_in_the_smaller_cell": 1.66}}], "r2SCAN_as_relaxed_by_sites_in_the_supercell_eV": {"64": 0.86, "144": 0.85, "64, for the larger cell's form and saddle": 0.86}, "structures": {"about": "The cells are the host's r²SCAN ones. The atoms are those within 4.5 Å of the guest, in Å from it, as r²SCAN relaxed them. The saddle needn't lie beside the lowest form.", "space_group": "P-4m2 (115)", "conventional_cell_ang": [[4.153, 0.0, 0.0], [0.0, 4.153, 0.0], [0.0, 0.0, 5.924]], "supercell_ang": [[12.458, 0.0, 11.847], [0.0, 12.458, 11.847], [0.0, -12.458, 11.847]], "lowest_form": ["Mo 0.00 0.00 0.00", "Ga 0.00 2.15 1.21", "As 0.00 -0.38 2.57", "As 2.12 1.80 -0.25", "As -2.13 1.80 -0.25", "Ga 0.00 -2.52 1.34", "As 2.01 -2.17 -0.15", "As -2.01 -2.17 -0.15", "In 2.25 -0.20 -1.98", "In -2.26 -0.20 -1.98", "As 0.00 -0.19 -3.36"], "highest_saddle": ["Mo 0.00 0.00 0.00", "As 0.83 -0.43 2.29", "As -1.49 1.87 -0.77", "Ga 1.02 2.21 0.74", "As -1.28 -2.21 -0.62", "Ga 0.93 -2.53 0.81", "In -1.41 -0.19 -2.56", "In 2.82 -0.18 -2.22", "As 3.00 1.95 -0.68", "As 2.91 -2.29 -0.65", "As -3.38 -0.18 2.08", "In -1.35 -0.23 3.75", "As 0.81 -0.18 -3.91", "Ga -3.49 1.87 0.71", "Ga -3.41 -2.26 0.73"]}, "notes_on_the_results": {"doubts": ["The search reached its limit of time before it had tried every likely hop, so a lower path is likelier than usual.", "If the spin changes on the way, to 4 unpaired electrons, the barrier in r²SCAN could be as low as 0.62 eV. The crossing between the spins wasn't calculated.", "If the spin changes on the way, to 4 unpaired electrons, the barrier in HSE06 could be as low as 0.62 eV. The crossing between the spins wasn't calculated."]}, "warnings_in_any_run_including_those_set_aside": {"cutoff_below_recommended": "The cutoff of 420 eV is below the recommended 500 eV.", "changed_orbitals": "An atom's p, d or f electrons moved to other orbitals or atoms between two SCF runs.", "neb_electronic_states": "The barrier may be based on energies from two different electronic states.", "neb_end_point": "The last end point has a residual force of 0.12 eV/Å, so the barrier from this end point is underestimated.", "barrier_in_doubt": "The path is highest at an end point, so it has no barrier, to the accuracy of force_tolerance."}, "run_times": ["a first look at one charge, with several r²SCAN relaxations side by side, in our DFT code (65 atoms): 2,318 s on 16 vCPUs (AMD EPYC).", "a stretch of the search, which is many r²SCAN relaxations and elastic bands, in our DFT code, 14 runs (65 to 145 atoms): 2,555 to 6,759 s each on 32 vCPUs (AMD EPYC).", "r²SCAN single point, in our DFT code, 12 runs (65 atoms): 37 to 331 s each on 16 vCPUs (AMD EPYC, Intel Xeon).", "a stretch of the search, which is many r²SCAN relaxations and elastic bands, in our DFT code, 10 runs (65 atoms): 2,494 to 7,001 s each on 16 vCPUs (AMD EPYC, Intel Xeon).", "r²SCAN single point, at the higher cutoff and on the finer mesh, in our DFT code, 7 runs (145 atoms): 557 to 696 s each on 16 vCPUs (AMD EPYC).", "relaxations in r²SCAN and then in HSE06, in our DFT code, 5 runs (65 atoms): 740 to 1,948 s each on 16 vCPUs (AMD EPYC).", "elastic bands in r²SCAN and then in HSE06, with their ends' relaxations, in our DFT code, 4 runs (65 atoms): 2,590 to 3,105 s each on 32 vCPUs (AMD EPYC, Intel Xeon).", "HSE06 single point, in our DFT code, 2 runs (65 atoms): 760 to 900 s each on 16 vCPUs (AMD EPYC).", "relaxations in r²SCAN and then in HSE06, in our DFT code, 2 runs (65 atoms): 895 to 1,161 s each on 32 vCPUs (AMD EPYC)."]}